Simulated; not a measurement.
{"formula": "CeFe2Br8", "space_group": "C2/m", "property": "Bader charges", "method": {"name": "r²SCAN+U+rVV10 (U = 2.5 eV on Fe), with Bader's analysis of the density", "program": "our DFT code", "known_error": "In our tests on over 100 crystals, our DFT code's and VASP's mean charges of an element differed by 0.01 e in the median, and by about 0.3 e at most, in perchlorates, where our DFT code's match a calculation with all the electrons."}, "notes": ["A Bader charge is not an oxidation state: in a salt it's usually smaller, and in an alloy it also counts how the atoms share the space.", "Our own script averages the atoms' charges, and gives any maximum of the density on a bond between two like atoms of a non-metal or metalloid to those atoms.", "The remaining notes are on the crystal's structure and ground state.", "r²SCAN leaves the 4f electron of trivalent Ce at the Fermi level, which can make an insulator a metal. A partly filled 4f shell has several states in r²SCAN, and a calculation can end in one that is up to 0.1 eV per atom above the lowest.", "Beside the open 4f shell of trivalent Ce, Eu or Yb, the gap in r²SCAN+U+rVV10 usually opens at the 4f levels, and was 4 to 8 times too narrow in our tests on five oxides.", "r²SCAN+U+rVV10 can choose the wrong magnetic order, or give one to a crystal that really has none."], "caution": "The crystal's structure or ground state is in some doubt; see the notes after the results.", "values": {"mean_charges_e": {"Ce": 2.02, "Fe": 1.21, "Br": -0.55}, "mean_basin_volumes_Å3": {"Ce": 19.1, "Fe": 14.0, "Br": 37.8}}, "structure": {"cell": {"a": 13.714, "b": 7.885, "c": 6.492, "beta": 91.27}, "sites": [["Ce", "2a", 0, 0, 0], ["Fe", "4i", 0.1812, 0, 0.6243], ["Br", "4i", 0.1748, 0, 0.2419], ["Br", "4i", 0.342, 0, 0.745], ["Br", "8j", 0.0834, 0.2451, 0.7443]], "relaxed_in": "r²SCAN+U+rVV10 (U = 2.5 eV on Fe)", "starting_structure": "a calculated one from the Alexandria database"}, "ground_state": {"method": "r²SCAN+U+rVV10", "program": "our DFT code", "energy_above_hull_meV_per_atom": 106, "magnetic_order": "antiferromagnetic"}, "notes_on_the_results": {"notes": ["The remaining notes are on the crystal's structure and ground state.", "The crystal's relaxation moved far from the starting structure."]}, "run_times": {"this_property": ["Our DFT code, r²SCAN+U+rVV10 single point with Bader charges (22 atoms, 72 k-points, spin-polarised): 64 s on 16 vCPUs (AMD EPYC)."]}}